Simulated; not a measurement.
{"formula": "Sr2RhAl3", "space_group": "P6_3/mmc", "property": "relaxed structure and formation energy", "method": {"name": "r²SCAN", "program": "dft", "known_error": "On alloys and other crystals with few anions or none in our tests, it missed measured formation enthalpies by 0.05 eV per atom and volumes by 1.5% on average. Its competing phases and elements may have used any of our builds. Put on one zero, their energies agreed within 0.13 meV per atom in nine of ten, but about one magnetic run in fifty ended in another state."}, "notes": ["A learned potential took the relaxation's first steps, and DFT finished it. No distortion of lower symmetry was looked for, except any that an order of spins or orbitals brings, so the crystal may be unstable against one.", "The hull is built from a list of measured and predicted phases of these elements, in the same method. Most of those were relaxed by a learned potential and then loosely by DFT, which in a few left the potential's cell as it was.", "In our tests the cohesive energies of 22 transition metals missed by 0.4 eV per atom on average, and a compound carries its elements' errors in proportion.", "The states at the Fermi level are averaged over about 0.1 eV.", "The formation energy is relative to fcc Sr (ferromagnetic in r²SCAN, unlike the real metal; the moments lower that metal by about 8 meV per Sr atom), fcc Rh and fcc Al.", "Our list of phases has no other structure of this formula, so none was compared."], "values": {"formation_energy_eV_per_atom": -0.472, "energy_above_hull_meV_per_atom": 89, "cohesive_energy_eV_per_atom": 3.77, "band_gap_eV": 0.0, "states_at_fermi_level_per_eV_per_atom": 0.5, "unenhanced_sommerfeld_coefficient_mJ_per_K2_per_mol_of_atoms": 1.18, "density_g_per_cm3": 4.51, "volume_Å3_per_atom": 22.04, "magnetic_order": "none", "dimensions_of_bonding": 3, "is_polar": false, "nearest_neighbours_Å": {"Al–Al": 2.67, "Rh–Al": 2.71, "Sr–Al": 3.26}, "neighbours": {"Sr": "9 Al (3 at 3.26 and 6 at 3.42 Å), 3 Rh at 3.41 Å and 4 Sr (3 at 3.50 and 1 at 3.53 Å)", "Rh": "6 Al at 2.71 Å and 6 Sr at 3.41 Å [icosahedron]", "Al": "4 Al (2 at 2.67 and 2 at 3.17 Å), 2 Rh at 2.71 Å and 6 Sr (2 at 3.26 and 4 at 3.42 Å) [icosahedron]"}, "lowest_mixture_of_other_formulas": [{"formula": "Sr8Al7", "space_group": "P2_13", "share_of_atoms": 0.417, "formation_energy_eV_per_atom": -0.244, "structure_is_from": "the Materials Project"}, {"formula": "RhAl", "space_group": "Pm-3m", "share_of_atoms": 0.333, "formation_energy_eV_per_atom": -1.167, "structure_is_from": "the Materials Project"}, {"formula": "Sr4Al5", "space_group": "P6_3/mmc", "share_of_atoms": 0.25, "formation_energy_eV_per_atom": -0.282, "structure_is_by_analogy": true}], "energy_above_that_mixture_meV_per_atom": 89}, "structure": {"cell": {"a": 5.846, "c": 8.936}, "sites": [["Sr", "4f", "1/3", "2/3", 0.0524], ["Rh", "2a", 0, 0, 0], ["Al", "6h", 0.8477, 0.6954, 0.25]], "relaxed_in": "r²SCAN", "before_relaxation": {"source": "a calculated one from the Alexandria database", "space_group": "P6_3/mmc", "cell": {"a": 5.837, "c": 9.029}, "sites": [["Sr", "4f", "1/3", "2/3", 0.0525], ["Rh", "2a", 0, 0, 0], ["Al", "6h", 0.8456, 0.6912, 0.25]]}}, "notes_on_the_results": {"notes": ["No moments survive from a start with parallel spins."]}, "run_times": {"relaxation_and_ground_state": ["The learned potential PET-MAD, first guess at the structure, which DFT may not use (12 atoms): 12 s on 4 vCPUs (AMD EPYC).", "r²SCAN single point, 4 runs (12 atoms): from 9 s (144 k-points, light settings) to 16 s (486 k-points) on 4 vCPUs (AMD EPYC), summing to 53 s.", "r²SCAN relaxation (12 atoms, 245 k-points, 4 steps): 8 s on 16 vCPUs (AMD EPYC).", "r²SCAN single point with band energies (12 atoms, 245 k-points, bands at 100 k-points): 8 s on 16 vCPUs (AMD EPYC).", "Together these used 8.6 vCPU-minutes."]}}